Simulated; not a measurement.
{"formula": "Ba4CaSb3O12", "space_group": "Im-3m", "property": "plasma frequency and Fermi velocity", "method": {"name": "r²SCAN", "program": "The DFT code and BoltzTraP2 26.3.1", "known_error": "In our tests on 28 metals, its plasma frequencies missed the measured ones by 13% in the median and were mostly too high, most of all in the magnets Fe and FeSn, at 1.7 and 2.6 times the measured."}, "notes": ["BoltzTraP2 interpolated the bands from 84 irreducible k-points. The sums over the Fermi surface are at 300 K, without spin–orbit coupling. The plasma frequency is Drude's, unscreened. All electrons are taken to have one mean free path λ, which isn't calculated. Correlations that make electrons heavier are left out."], "caution": "The crystal's structure or ground state is in some doubt; see the notes after the results.", "values": {"plasma_frequency_eV": 2.1, "rms_fermi_velocity_1e5_m_per_s": 5.03, "resistivity_times_mean_free_path_1e-16_ohm_m2": 56.3}, "structure": {"cell": {"a": 8.396}, "sites": [["Ba", "8c", 0.25, 0.25, 0.25], ["Ca", "2a", 0, 0, 0], ["Sb", "6b", 0, 0.5, 0.5], ["O", "12d", 0.25, 0, 0.5], ["O", "12e", 0.2679, 0, 0]], "relaxed_in": "r²SCAN", "starting_structure": "a calculated one from the Alexandria database"}, "ground_state": {"method": "r²SCAN", "program": "dft", "energy_above_hull_meV_per_atom": 45, "magnetic_order": "none"}, "notes_on_the_results": {"notes": ["On their own k-mesh, these sums have 0.099 states per eV and atom at the Fermi level.", "The remaining notes are on the crystal's structure and ground state.", "The ground state's Fermi level lies about 1.3 eV above a gap of about 2.1 eV, with 1 electron between them for every 20 atoms.", "By the formula's charges, its Sb has a partly filled s shell, so in the real crystal those ions may split into two valences and open a gap. In our tests BaBiO₃, SrBiO₃ and BiO₂ were metals with one Bi site, but had gaps in lower forms with two."]}, "run_times": {"this_property": ["r²SCAN single point with band energies (20 atoms, 6×6×6 k-mesh, bands at 20 k-points): 34 s on 4 vCPUs (Intel Xeon).", "r²SCAN single point with band energies, 4 runs (20 atoms, 6×6×6 k-mesh): from 10 s (bands at 35 k-points) to 34 s (bands at 320 k-points) on 16 vCPUs, summing to 87 s.", "BoltzTraP2, band interpolation and Boltzmann transport, 3 runs (20 atoms, 2 bands): from 2 s (84 irreducible k-points) to 3 s (35 irreducible k-points) on 4 vCPUs (Intel Xeon), summing to 8 s.", "Together these used 26 vCPU-minutes."]}}